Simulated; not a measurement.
{"material": "amorphous Hf₀.₈Si₀.₂O₁.₇₁N₀.₁₉ on GaN", "family": "amorphous insulators on GaN and silicon carbide", "design": {"channel": "GaN", "host": "Hf", "guest": "Si", "share": 0.2, "nitrogen": 0.1}, "what": "one cell of amorphous Hf₀.₈Si₀.₂O₁.₇₁N₀.₁₉", "formula": "Hf28N6O61Si7", "method": "Quenched from the melt with the learned potential PET-MAD, which also gave the vibrations, and relaxed with its cell in r²SCAN (our DFT code). The gap with vibrations is from one snapshot, so its difference from the gap at rest is noisy. A gap is at Γ. It passes over one filled level for every 20 anions, and up to as many empty ones that are spread over fewer than ten atoms. The optical permittivity is from r²SCAN in VASP.", "check_against_measurements": {"summary": "Barriers for holes were compared with 18 photoemission values from three groups, mostly of simple oxides on GaN. A change of insulator within one group's values was 0.63 eV off, against 1.03 eV for predicting no change, but among the metal oxides alone it was hardly better than predicting no change. Barriers for electrons failed the same check (1.6 eV off, no better than no change), and oxynitrides, the interface's own dipole and the other properties are unchecked.", "properties": {"barrier for holes": {"bar": "missed, with an error in a change of 0.63 eV, where 0.5 was allowed and predicting no change gives 1.03", "least_change_taken_as_resolved": "0.65 eV"}}, "failed": {"barrier for electrons": "an error in a change of 1.63 eV, against a bar of 0.50 and 1.60 for predicting no change"}}, "known_limit": "Against 12 measured cases on GaN and SiC, ten of this method's conduction edges were within about 0.8 eV, as often high as low. MgO's was about 3 eV too low, and that of an oxide of Al and Ti 1.5 eV too high. So a change in the barrier for electrons between insulators was no better than predicting none.", "caveats": ["By our own rule, a cell is partly crystallised if its cations' strongest Bragg peak is over half a perfect crystal's. Glassy ones have 0.15 to 0.4 of it, and some lie between.", "The hybrid's gaps of these glasses can miss those of real films by about 2 eV either way. Silica's is 9.9 eV against a measured 8.9 (Afanas'ev and Stesmans, 2000), and MgO's barriers on GaN are 2.3 eV for holes and 0.1 for electrons, against a measured 1.2 and 2.8 (Supardan and colleagues, 2019)."], "quench_ps": 13.8, "partly_crystallised": false, "density_g_cm3": 7.71, "optical_permittivity_zz": 3.969, "gap_ev": {"r2scan": 3.849, "hse06": 4.819, "dielectric_dependent_pbe0": 5.591, "dielectric_dependent_pbe0_with_vibrations": 5.507}, "cations": {"Hf": {"anions_around": 6.357, "median_bond_angstrom": 2.121}, "Si": {"anions_around": 4.0, "median_bond_angstrom": 1.641}}, "largest_force_left_ev_angstrom": 0.026, "structure_from_learned_potential": {"lattice_angstrom": [[11.033, 0.0, 0.0], [0.0, 11.033, 0.0], [0.0, 0.0, 11.033]], "sites_fractional": [["O", 0.0602, 0.1067, 0.7731], ["Hf", 0.9777, 0.1549, 0.1782], ["Hf", 0.4576, 0.5584, 0.0748], ["O", 0.9347, 0.4289, 0.427], ["Hf", 0.1083, 0.8532, 0.1345], ["O", 0.6483, 0.3275, 0.2753], ["O", 0.2507, 0.7417, 0.1055], ["Hf", 0.7594, 0.129, 0.9766], ["O", 0.5324, 0.713, 0.9876], ["O", 0.89, 0.856, 0.471], ["Hf", 0.6553, 0.8873, 0.111], ["O", 0.4034, 0.3149, 0.366], ["O", 0.4537, 0.5762, 0.7543], ["O", 0.9699, 0.1251, 0.5603], ["Si", 0.2074, 0.2736, 0.0545], ["Hf", 0.3692, 0.8174, 0.9735], ["O", 0.0961, 0.1752, 0.0341], ["N", 0.5532, 0.5174, 0.4518], ["Hf", 0.5979, 0.0186, 0.7787], ["O", 0.2261, 0.1654, 0.4255], ["O", 0.0211, 0.2881, 0.2924], ["Hf", 0.9363, 0.8198, 0.8963], ["O", 0.5467, 0.3219, 0.6284], ["O", 0.2822, 0.0961, 0.7351], ["N", 0.6994, 0.1963, 0.4512], ["O", 0.3351, 0.5294, 0.5388], ["O", 0.6493, 0.978, 0.9472], ["O", 0.3101, 0.2019, 0.9737], ["O", 0.689, 0.5017, 0.7735], ["O", 0.1636, 0.4031, 0.0089], ["Hf", 0.9365, 0.7379, 0.5991], ["Si", 0.3112, 0.2082, 0.3177], ["Si", 0.3504, 0.968, 0.1979], ["N", 0.6005, 0.7587, 0.7146], ["O", 0.2736, 0.9748, 0.0676], ["O", 0.2127, 0.9586, 0.5585], ["O", 0.3493, 0.7701, 0.5914], ["Si", 0.8745, 0.4905, 0.5515], ["O", 0.8097, 0.0088, 0.1204], ["Hf", 0.1598, 0.5766, 0.0661], ["O", 0.5329, 0.1812, 0.8201], ["O", 0.8495, 0.7057, 0.7738], ["O", 0.7833, 0.5303, 0.2464], ["O", 0.9758, 0.7728, 0.2386], ["O", 0.54, 0.4018, 0.0925], ["Hf", 0.6757, 0.3283, 0.7453], ["Hf", 0.1587, 0.1431, 0.599], ["O", 0.0294, 0.5199, 0.2002], ["O", 0.5113, 0.9645, 0.6191], ["Hf", 0.6859, 0.6611, 0.8486], ["Hf", 0.4881, 0.6424, 0.5904], ["O", 0.1386, 0.3193, 0.6034], ["Hf", 0.662, 0.6377, 0.3604], ["Si", 0.3457, 0.5209, 0.8303], ["N", 0.6027, 0.7694, 0.4739], ["Hf", 0.4935, 0.2593, 0.9775], ["O", 0.3099, 0.516, 0.1721], ["O", 0.3917, 0.0952, 0.2596], ["Hf", 0.8969, 0.035, 0.7094], ["Si", 0.6233, 0.8548, 0.5968], ["O", 0.7332, 0.9494, 0.647], ["N", 0.0233, 0.6943, 0.0153], ["O", 0.245, 0.2658, 0.197], ["O", 0.8677, 0.9952, 0.8841], ["Hf", 0.8709, 0.2374, 0.4595], ["Hf", 0.2311, 0.8068, 0.4526], ["O", 0.4646, 0.8913, 0.138], ["O", 0.0299, 0.99, 0.2339], ["Hf", 0.8647, 0.9092, 0.3045], ["O", 0.3137, 0.6216, 0.9403], ["Hf", 0.7225, 0.4009, 0.1207], ["Hf", 0.1842, 0.0547, 0.8975], ["O", 0.9871, 0.8728, 0.7146], ["Hf", 0.3715, 0.5247, 0.3526], ["Hf", 0.8674, 0.6512, 0.129], ["Hf", 0.3408, 0.9243, 0.6927], ["O", 0.8108, 0.3677, 0.6024], ["O", 0.7613, 0.1561, 0.7731], ["O", 0.3298, 0.6921, 0.3628], ["O", 0.0616, 0.9363, 0.9814], ["Hf", 0.697, 0.1469, 0.2581], ["O", 0.9834, 0.5425, 0.6335], ["O", 0.2217, 0.5, 0.7605], ["Hf", 0.5673, 0.3304, 0.4518], ["O", 0.6825, 0.3078, 0.9375], ["N", 0.8267, 0.2415, 0.1188], ["O", 0.1685, 0.467, 0.3884], ["O", 0.5239, 0.6076, 0.2336], ["Hf", 0.1658, 0.492, 0.5894], ["O", 0.6649, 0.9675, 0.2817], ["O", 0.8697, 0.1046, 0.3283], ["O", 0.7839, 0.7798, 0.9978], ["O", 0.4103, 0.4199, 0.9163], ["O", 0.2505, 0.9038, 0.2861], ["O", 0.8058, 0.6122, 0.5091], ["O", 0.7467, 0.7652, 0.2267], ["Si", 0.0451, 0.4324, 0.3186], ["O", 0.5938, 0.1491, 0.0918], ["O", 0.2399, 0.8749, 0.8431], ["O", 0.7603, 0.5483, 0.0136], ["O", 0.1016, 0.7035, 0.5234], ["O", 0.4499, 0.9341, 0.8507]]}, "structure_after_r2scan": {"lattice_angstrom": [[11.095, -0.031, 0.042], [-0.031, 11.088, 0.089], [0.042, 0.089, 10.95]], "sites_fractional": [["O", 0.0598, 0.1018, 0.7713], ["Hf", 0.9795, 0.1574, 0.1791], ["Hf", 0.4588, 0.5586, 0.076], ["O", 0.9374, 0.4323, 0.4287], ["Hf", 0.1057, 0.8523, 0.1338], ["O", 0.6502, 0.3259, 0.2729], ["O", 0.2479, 0.7416, 0.107], ["Hf", 0.7603, 0.128, 0.9743], ["O", 0.534, 0.7175, 0.9934], ["O", 0.8856, 0.8551, 0.4701], ["Hf", 0.6529, 0.8845, 0.1098], ["O", 0.4027, 0.3132, 0.3628], ["O", 0.4558, 0.5728, 0.756], ["O", 0.9706, 0.1296, 0.5591], ["Si", 0.2073, 0.2743, 0.0514], ["Hf", 0.3696, 0.8184, 0.9755], ["O", 0.0962, 0.1767, 0.0305], ["N", 0.5499, 0.5159, 0.4522], ["Hf", 0.5956, 0.0223, 0.7771], ["O", 0.2222, 0.1669, 0.4243], ["O", 0.0169, 0.2904, 0.295], ["Hf", 0.9357, 0.8212, 0.8948], ["O", 0.5503, 0.3192, 0.6266], ["O", 0.283, 0.0955, 0.7353], ["N", 0.7019, 0.1974, 0.4508], ["O", 0.334, 0.5279, 0.5419], ["O", 0.6479, 0.98, 0.9464], ["O", 0.3117, 0.2029, 0.9749], ["O", 0.6893, 0.5021, 0.7684], ["O", 0.1637, 0.4047, 0.0088], ["Hf", 0.9364, 0.7375, 0.5974], ["Si", 0.3086, 0.2093, 0.316], ["Si", 0.3476, 0.9692, 0.1972], ["N", 0.5993, 0.7566, 0.7165], ["O", 0.2716, 0.9746, 0.0668], ["O", 0.2154, 0.9593, 0.5576], ["O", 0.3478, 0.7693, 0.5969], ["Si", 0.8765, 0.4899, 0.5541], ["O", 0.8056, 0.0066, 0.1198], ["Hf", 0.1601, 0.5777, 0.065], ["O", 0.5349, 0.1836, 0.8221], ["O", 0.8507, 0.704, 0.7741], ["O", 0.7842, 0.5288, 0.2456], ["O", 0.9715, 0.7734, 0.2385], ["O", 0.545, 0.4046, 0.0882], ["Hf", 0.6783, 0.3284, 0.7433], ["Hf", 0.1585, 0.1413, 0.6003], ["O", 0.0318, 0.5215, 0.2016], ["O", 0.5114, 0.9623, 0.618], ["Hf", 0.6882, 0.6587, 0.8466], ["Hf", 0.4865, 0.6416, 0.5906], ["O", 0.1471, 0.3173, 0.61], ["Hf", 0.6626, 0.6352, 0.3617], ["Si", 0.3455, 0.5217, 0.8332], ["N", 0.6035, 0.766, 0.4757], ["Hf", 0.4949, 0.261, 0.9792], ["O", 0.3098, 0.5174, 0.1728], ["O", 0.3871, 0.0965, 0.2573], ["Hf", 0.8948, 0.0349, 0.7058], ["Si", 0.6228, 0.8537, 0.5978], ["O", 0.7311, 0.9495, 0.6481], ["N", 0.0235, 0.6968, 0.0157], ["O", 0.2391, 0.2665, 0.1967], ["O", 0.8672, 0.9947, 0.8827], ["Hf", 0.8727, 0.2398, 0.4554], ["Hf", 0.234, 0.807, 0.4554], ["O", 0.462, 0.8941, 0.1389], ["O", 0.0273, 0.9899, 0.2295], ["Hf", 0.8621, 0.9092, 0.3016], ["O", 0.3174, 0.624, 0.9414], ["Hf", 0.7257, 0.399, 0.1175], ["Hf", 0.1835, 0.0546, 0.8973], ["O", 0.9842, 0.8734, 0.7102], ["Hf", 0.3701, 0.5259, 0.3538], ["Hf", 0.8663, 0.6522, 0.1289], ["Hf", 0.3402, 0.9241, 0.6935], ["O", 0.8152, 0.3649, 0.604], ["O", 0.7617, 0.1556, 0.7708], ["O", 0.3362, 0.6931, 0.3686], ["O", 0.0605, 0.9368, 0.9796], ["Hf", 0.6975, 0.1436, 0.2584], ["O", 0.9849, 0.5417, 0.6349], ["O", 0.2203, 0.5059, 0.7653], ["Hf", 0.5664, 0.3298, 0.4486], ["O", 0.6861, 0.3079, 0.936], ["N", 0.8287, 0.2389, 0.1168], ["O", 0.1696, 0.4658, 0.3905], ["O", 0.5244, 0.605, 0.2345], ["Hf", 0.1668, 0.4892, 0.594], ["O", 0.6627, 0.9652, 0.2816], ["O", 0.8695, 0.1033, 0.3282], ["O", 0.7843, 0.7807, 0.9975], ["O", 0.4061, 0.4193, 0.9203], ["O", 0.249, 0.9029, 0.2868], ["O", 0.8056, 0.6091, 0.5102], ["O", 0.7449, 0.764, 0.2271], ["Si", 0.0467, 0.4334, 0.3206], ["O", 0.5943, 0.1509, 0.092], ["O", 0.2405, 0.8739, 0.8451], ["O", 0.7644, 0.5487, 0.0112], ["O", 0.1003, 0.7071, 0.5212], ["O", 0.4502, 0.9345, 0.8507]]}, "run_times": ["r²SCAN and HSE06 on the channel's crystal in our DFT code (4 atoms): 11 s on 16 vCPUs (Intel Xeon).", "melt, quench and vibrations of the glass with PET-MAD, 6 runs (102 atoms): 1,653 to 2,771 s each on 4 vCPUs (AMD EPYC).", "r²SCAN relaxation of the glass in our DFT code, 6 runs (102 atoms): 158 to 763 s each on 16 vCPUs (AMD EPYC, Intel Xeon).", "levels of the glass in our DFT code, once with HSE06 and twice with dielectric-dependent PBE0, 6 runs (102 atoms): 410 to 1,127 s each on 16 vCPUs (AMD EPYC, Intel Xeon).", "melt and quench of the insulator on the channel with PET-MAD, 10 runs (287 atoms): 682 to 1,958 s each on 16 vCPUs (AMD EPYC, Intel Xeon).", "r²SCAN relaxation of the stack in our DFT code, 10 runs (377 atoms): 469 to 1,076 s each on 16 vCPUs (AMD EPYC, Intel Xeon)."]}